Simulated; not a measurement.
{"subject": "A step of wet etching: the Si–Cl bond of SiCl(OH)₂–Cl, attacked in water by HF, with 3 further water molecules", "context": "The molecule can be a dissolved product of etching. The etchant is met in dilute HF. Clusters and etchants are crossed systematically, so this needn't be a workable etch, and one step's rate isn't a film's etch rate.", "cluster_smiles": "O[Si:1](O)(Cl)[Cl:2]", "etchant_smiles": "[FH:3]", "numbered_atoms": "1 is the centre, 2 leaves it, and 3 or an atom like it attacks. Protons on N, O, S and halogens are free to move, so the names are of the starting forms.", "total_charge": 0, "method": {"search": "A learned potential (OrbMol-v2), with a correction for the solvent that we fitted to DFT, searched at random for the complexes, intermediates and saddles, with protons passing directly or by way of the other molecules. It kept only paths on which the named etchant breaks the named bond, though a water may bind the centre too, and which leave the cluster's other bonds whole. So an attack by another of the molecules, on another bond or on a capping group may be faster. Most of that search ran on a quicker network that we taught to copy the potential, which then refined the lowest. All structures are closed shells, so no path by way of radicals, or of the solid's own electrons and holes, was searched.", "structures_and_vibrations": "B3LYP-D4 in PySCF, in a C-PCM continuum of water with SMD's radii (but at least 2 Å for metals), then converged the lowest candidates, followed each saddle downhill to both its ends by relaxations in short steps, and gave the vibrations, by differences of its forces. Its basis is def2-SVP on H to F, and def2-TZVP on heavier atoms without the main groups' f functions, with diffuse functions on N, chalcogens and halogens. Every structure, vibration and energy here is from DFT or beyond. ", "energies": "Final energies are single points by PySCF, in the def2-TZVPD basis with density fitting, in SMD's continuum of water at 25 °C, with SMD18's radii for Br and I and at least 2 Å for each metal. Elements past Kr have def2's scalar-relativistic core potentials, and there is no other relativity, no spin–orbit coupling and no counterpoise correction. The second continuum is C-PCM, with 1.2 times the van der Waals radii (1.32 Å for H, and at least 2.4 Å for metals) and no surface tensions. The values in a vacuum are on the same structures. There most ions with two or more negative charges don't bind their last electrons, which only the basis holds in. CCSD(T) is a composite estimate of its basis limit in a vacuum, with ωB97M-V's solvation energy added: Hartree–Fock in quadruple zeta, MP2's correlation extrapolated from triple and quadruple zeta (both by PySCF), and Psi4's DLPNO-CCSD(T) less its local MP2 in triple zeta, with its normal cut-offs, but for a tight one on pairs and looser ones on triples. The bases are jun-cc-pV(n+d)Z for H, B to F and Al to Cl, cc-pwCVnZ for the d block, and aug-cc-pwCVnZ less its highest diffuse shell for the heavier p block, with core potentials from Cu on. The d block's outer cores and the heavier p block's d shells are correlated, and other cores are frozen. On 14 small reactions of ours, the local approximation was 0.014 eV (0.6% of their mean size) from canonical CCSD(T) on average, and at most 0.04 eV (3%), and bound every complex a little too weakly.", "charges_and_bond_orders": "Charges, Wiberg's bond orders (both in intrinsic atomic orbitals) and frontier levels are ωB97M-V's in SMD. Atoms are numbered by their lines in that point's own structure, and angles are in degrees.", "free_energies": "A free energy adds to each method's energy the zero-point and thermal terms of a rigid rotor and harmonic oscillator, with Grimme's free-rotor entropy for soft modes, at 1 mol/L. Each state is the lowest arrangement that was found for it, with no symmetry number or entropy of conformers, so values are for one bond. Changes of conformer and of hydrogen bonds, the moves of protons away from an intermediate's centre or within the reactants' and products' complexes, and a metal's uptake of water are all taken to be fast.", "barriers_and_rates": "The barrier is the largest rise in free energy along the path, from the separate reactants, their complex, or any intermediate that is reached before that rise's top. B3LYP-D4, with estimated thermal terms, judges which minima off the path are so reached. But where such a minimum seemed deep enough to raise the barrier, and its way in lay within about 30 kJ/mol of that top, ωB97M-V at 25 °C settles it for all methods. Every method's barrier is along the path that is lowest by ωB97M-V, which needn't be its own lowest. Rates are Eyring's, with no tunnelling or recrossing. The continuum is that of pure water at 25 °C at every temperature, which is a rough stand-in for a hot or concentrated bath, and its own entropy is counted in the energy. Bringing molecules together costs a gas's entropy here, so a barrier from the separate reactants probably grows too fast with temperature, by roughly 15 kJ/mol in 100 K, and these rates give no reliable activation energy."}, "known_errors": "These calculations missed their check against measurements, in every method. On 31 measured rates of molecules in water, ωB97M-V's barriers are 13 kJ/mol (17%) off on average, which is over a hundredfold in rate. It orders 49 of 53 clearly different pairs of molecules' rates rightly, but its differences are about as far off as the measured ones are large. Against 19 etch rates of Si, Ge and their compounds, each taken as one site's barrier, it's 27 kJ/mol (30%) off, and orders only 16 of 21 clear pairs rightly, so it doesn't predict selectivities. Its 22 activation energies are 30 kJ/mol (51%) too low on average. No molecule tested an oxidation, fluoride's attack on Si, or any bond of Si or Ge but Si–O, and nothing tested HfO₂, ZrO₂, a low-k film or any III–V compound but AlN. In our own tests, three new searches in place of the one, with an earlier and less thorough way of following them up, moved 102 barriers by 4 kJ/mol (6%) on average, 13 of them by over 10, and by at most 26. Converging and vibrating the structures again in a triple-zeta basis on every atom moved 21 smaller cases' barriers by 1.2 kJ/mol (1.4%) on average, and by at most 4. The forces leave out the grid's response. Adding it, on a finer grid, moved 34 structures' free energies by 0.3 kJ/mol on average (0.4% of a typical barrier), and by at most 3.", "separate_reactants": {"about": "The zero of every level is the cluster alone at 1 mol/L, and the etchant together with its waters at 1 mol/L, each in the continuum.", "cluster": {"centre": "Si2", "centre's_charge": 1.62, "centre's_neighbours": [{"atoms": "Si2–Cl5", "group": "Cl, which leaves", "length_ang": 2.059, "bond_order": 0.86, "charge": -0.35, "hydrogen_bonds_accepted": 0}, {"atoms": "Si2–O1", "group": "OH", "length_ang": 1.615, "bond_order": 0.78, "charge": -0.9, "hydrogen_bonds_accepted": 0, "angle_from_the_leaving_atom": 111}, {"atoms": "Si2–O3", "group": "OH", "length_ang": 1.616, "bond_order": 0.78, "charge": -0.9, "hydrogen_bonds_accepted": 0, "angle_from_the_leaving_atom": 111}, {"atoms": "Si2–Cl4", "group": "Cl", "length_ang": 2.059, "bond_order": 0.86, "charge": -0.35, "hydrogen_bonds_accepted": 0, "angle_from_the_leaving_atom": 107}], "highest_filled_eV": -11.418, "lowest_empty_eV": 0.507}, "etchant_with_its_waters": {"molecules": "HF + 3 H₂O", "highest_filled_eV": -11.694}}, "mechanism": "associative: the centre takes a new group, and the bond breaks afterwards", "lowest_path_found": [{"point": "the reactants' complex", "molecules": "SiH₂O₂Cl₂ + HF + 3 H₂O", "free_energy_at_25_C_kJ_per_mol": {"ωB97M-V": 16.5, "PBE0-D3(BJ)": 11.2, "r²SCAN-D4": 9.2, "LC-ωPBE-D3(BJ)": 15.4, "CCSD(T)": 21.1, "ωB97M-V in C-PCM": 20.4}, "energy_without_thermal_terms_by_ωB97M-V_kJ_per_mol": -34.3, "centre": "Si2", "centre's_charge": 1.6, "centre's_neighbours": [{"atoms": "Si2–Cl5", "group": "Cl, which leaves", "length_ang": 2.069, "bond_order": 0.84, "charge": -0.37, "hydrogen_bonds_accepted": 0}, {"atoms": "Si2–O1", "group": "OH", "length_ang": 1.61, "bond_order": 0.81, "charge": -0.93, "hydrogen_bonds_accepted": 0, "angle_from_the_leaving_atom": 110}, {"atoms": "Si2–O3", "group": "OH", "length_ang": 1.619, "bond_order": 0.77, "charge": -0.9, "hydrogen_bonds_accepted": 1, "angle_from_the_leaving_atom": 109}, {"atoms": "Si2–Cl4", "group": "Cl", "length_ang": 2.053, "bond_order": 0.87, "charge": -0.35, "hydrogen_bonds_accepted": 0, "angle_from_the_leaving_atom": 108}]}, {"point": "saddle 1", "what": "Between the two ends of its descents, Si2–F6 forms, H15 moves from O9 to O8 and H17 moves from F6 to O9.", "unstable_mode_per_cm": "219i", "that_mode_mostly_changes": ["Si2–F6", "F6–H17"], "free_energy_at_25_C_kJ_per_mol": {"ωB97M-V": 44.7, "PBE0-D3(BJ)": 47.0, "r²SCAN-D4": 41.2, "LC-ωPBE-D3(BJ)": 46.9, "CCSD(T)": 54.2, "ωB97M-V in C-PCM": 48.9}, "energy_without_thermal_terms_by_ωB97M-V_kJ_per_mol": -10.1, "centre": "Si2", "centre's_charge": 1.6, "centre's_neighbours": [{"atoms": "Si2–Cl5", "group": "Cl, which leaves", "length_ang": 2.076, "bond_order": 0.83, "charge": -0.37, "hydrogen_bonds_accepted": 0}, {"atoms": "Si2–O1", "group": "OH", "length_ang": 1.631, "bond_order": 0.77, "charge": -0.9, "hydrogen_bonds_accepted": 0, "angle_from_the_leaving_atom": 116}, {"atoms": "Si2–O3", "group": "OH", "length_ang": 1.643, "bond_order": 0.73, "charge": -0.88, "hydrogen_bonds_accepted": 1, "angle_from_the_leaving_atom": 115}, {"atoms": "Si2–Cl4", "group": "Cl", "length_ang": 2.106, "bond_order": 0.78, "charge": -0.41, "hydrogen_bonds_accepted": 0, "angle_from_the_leaving_atom": 101}, {"atoms": "Si2–F6", "group": "F", "length_ang": 2.282, "bond_order": 0.18, "charge": -0.64, "hydrogen_bonds_accepted": 1, "angle_from_the_leaving_atom": 84}], "other_changing_bonds": [{"atoms": "F6–H17", "length_ang": 1.276, "bond_order": 0.29}, {"atoms": "O8–H15", "length_ang": 1.492, "bond_order": 0.21}, {"atoms": "O9–H15", "length_ang": 1.042, "bond_order": 0.62}, {"atoms": "O9–H17", "length_ang": 1.099, "bond_order": 0.53}]}, {"point": "intermediate 1", "what": "an adduct", "molecules": "SiH₂O₂Cl₂F⁻ + H₃O⁺ + 2 H₂O", "free_energy_at_25_C_kJ_per_mol": {"ωB97M-V": -2.2, "PBE0-D3(BJ)": -1.2, "r²SCAN-D4": -7.8, "LC-ωPBE-D3(BJ)": 3.9, "CCSD(T)": 4.3, "ωB97M-V in C-PCM": -0.1}, "energy_without_thermal_terms_by_ωB97M-V_kJ_per_mol": -61.6, "centre": "Si2", "centre's_charge": 1.7, "centre's_neighbours": [{"atoms": "Si2–Cl5", "group": "Cl, which leaves", "length_ang": 2.095, "bond_order": 0.82, "charge": -0.39, "hydrogen_bonds_accepted": 0}, {"atoms": "Si2–O1", "group": "OH", "length_ang": 1.657, "bond_order": 0.71, "charge": -0.87, "hydrogen_bonds_accepted": 1, "angle_from_the_leaving_atom": 118}, {"atoms": "Si2–O3", "group": "OH", "length_ang": 1.657, "bond_order": 0.71, "charge": -0.87, "hydrogen_bonds_accepted": 1, "angle_from_the_leaving_atom": 118}, {"atoms": "Si2–Cl4", "group": "Cl", "length_ang": 2.476, "bond_order": 0.43, "charge": -0.65, "hydrogen_bonds_accepted": 0, "angle_from_the_leaving_atom": 89}, {"atoms": "Si2–F6", "group": "F", "length_ang": 1.654, "bond_order": 0.53, "charge": -0.63, "hydrogen_bonds_accepted": 0, "angle_from_the_leaving_atom": 94}]}, {"point": "saddle 2", "what": "Between the two ends of its descents, Si2–Cl5 breaks.", "unstable_mode_per_cm": "93i", "that_mode_mostly_changes": ["Si2–Cl5"], "free_energy_at_25_C_kJ_per_mol": {"ωB97M-V": -1.3, "PBE0-D3(BJ)": 1.6, "r²SCAN-D4": -4.9, "LC-ωPBE-D3(BJ)": 6.3, "CCSD(T)": 6.6, "ωB97M-V in C-PCM": -0.5}, "energy_without_thermal_terms_by_ωB97M-V_kJ_per_mol": -62.4, "centre": "Si2", "centre's_charge": 1.74, "centre's_neighbours": [{"atoms": "Si2–Cl5", "group": "Cl, which leaves", "length_ang": 2.544, "bond_order": 0.39, "charge": -0.67, "hydrogen_bonds_accepted": 0}, {"atoms": "Si2–O1", "group": "OH", "length_ang": 1.648, "bond_order": 0.73, "charge": -0.87, "hydrogen_bonds_accepted": 1, "angle_from_the_leaving_atom": 85}, {"atoms": "Si2–O3", "group": "OH", "length_ang": 1.648, "bond_order": 0.73, "charge": -0.87, "hydrogen_bonds_accepted": 1, "angle_from_the_leaving_atom": 85}, {"atoms": "Si2–Cl4", "group": "Cl", "length_ang": 2.141, "bond_order": 0.73, "charge": -0.45, "hydrogen_bonds_accepted": 0, "angle_from_the_leaving_atom": 179}, {"atoms": "Si2–F6", "group": "F", "length_ang": 1.611, "bond_order": 0.61, "charge": -0.58, "hydrogen_bonds_accepted": 0, "angle_from_the_leaving_atom": 85}], "other_imaginary_modes_counted_as_real_per_cm": ["21i"]}, {"point": "the products' complex", "molecules": "SiH₂O₂ClF + Cl⁻ + H₃O⁺ + 2 H₂O", "free_energy_at_25_C_kJ_per_mol": {"ωB97M-V": -33.2, "PBE0-D3(BJ)": -37.4, "r²SCAN-D4": -43.7, "LC-ωPBE-D3(BJ)": -27.7, "CCSD(T)": -29.6, "ωB97M-V in C-PCM": -27.5}, "energy_without_thermal_terms_by_ωB97M-V_kJ_per_mol": -92.9, "centre": "Si2", "centre's_charge": 1.84, "centre's_neighbours": [{"atoms": "Si2–Cl5", "group": "Cl, which leaves", "length_ang": 4.048, "bond_order": 0, "charge": -0.72, "hydrogen_bonds_accepted": 3}, {"atoms": "Si2–O1", "group": "OH", "length_ang": 1.609, "bond_order": 0.8, "charge": -0.93, "hydrogen_bonds_accepted": 0}, {"atoms": "Si2–O3", "group": "OH", "length_ang": 1.61, "bond_order": 0.8, "charge": -0.92, "hydrogen_bonds_accepted": 0}, {"atoms": "Si2–Cl4", "group": "Cl", "length_ang": 2.063, "bond_order": 0.85, "charge": -0.38, "hydrogen_bonds_accepted": 0}, {"atoms": "Si2–F6", "group": "F", "length_ang": 1.6, "bond_order": 0.63, "charge": -0.58, "hydrogen_bonds_accepted": 0}]}], "barrier": {"at_25_C_kJ_per_mol": {"ωB97M-V": 44.7, "PBE0-D3(BJ)": 47.0, "r²SCAN-D4": 41.2, "LC-ωPBE-D3(BJ)": 46.9, "CCSD(T)": 54.2, "ωB97M-V in C-PCM": 48.9}, "range_over_the_methods_kJ_per_mol": 13.0, "that_range_as_percent_of_ωB97M-V's_barrier": 29, "by_ωB97M-V_it_runs": "from the separate reactants to saddle 1", "its_parts_by_ωB97M-V_kJ_per_mol": {"energy_in_a_vacuum": 6.4, "the_continuum": -16.5, "zero_point_energy": 4.8, "thermal_enthalpy": -0.4, "minus_T_times_entropy": 50.3}, "the_same_rise_by_the_structures'_B3LYP-D4_kJ_per_mol": 49.8}, "rates": [{"celsius": 25, "barrier_by_ωB97M-V_kJ_per_mol": 44.7, "log10_of_the_rate_per_second_with_1_mol_per_L_of_etchant": {"ωB97M-V": 5.0, "PBE0-D3(BJ)": 4.6, "r²SCAN-D4": 5.6, "LC-ωPBE-D3(BJ)": 4.6, "CCSD(T)": 3.3, "ωB97M-V in C-PCM": 4.2}, "log10_of_the_dilute_rate_constant_from_the_separate_reactants_by_ωB97M-V_L_per_mol_s": 5.0}, {"celsius": 80, "barrier_by_ωB97M-V_kJ_per_mol": 54.7, "log10_of_the_rate_per_second_with_1_mol_per_L_of_etchant": {"ωB97M-V": 4.8, "PBE0-D3(BJ)": 4.4, "r²SCAN-D4": 5.3, "LC-ωPBE-D3(BJ)": 4.5, "CCSD(T)": 3.4, "ωB97M-V in C-PCM": 4.2}}], "another_path": {"mechanism": "direct: no adduct of the new group was found to lie on the path", "points": ["the reactants' complex", {"point": "saddle 3", "what": "Between the two ends of its descents, Si2–F6 forms, Si2–Cl5 breaks, H14 moves from O8 to O7 and H16 moves from F6 to O8.", "unstable_mode_per_cm": "274i", "that_mode_mostly_changes": ["O8–H16", "Si2–F6", "F6–H16"], "free_energy_at_25_C_kJ_per_mol": {"ωB97M-V": 50.3, "PBE0-D3(BJ)": 54.5, "r²SCAN-D4": 48.0, "LC-ωPBE-D3(BJ)": 54.7, "CCSD(T)": 58.9, "ωB97M-V in C-PCM": 53.4}, "energy_without_thermal_terms_by_ωB97M-V_kJ_per_mol": -0.6, "centre": "Si2", "centre's_charge": 1.6, "centre's_neighbours": [{"atoms": "Si2–Cl5", "group": "Cl, which leaves", "length_ang": 2.157, "bond_order": 0.72, "charge": -0.46, "hydrogen_bonds_accepted": 0}, {"atoms": "Si2–O1", "group": "OH", "length_ang": 1.634, "bond_order": 0.76, "charge": -0.89, "hydrogen_bonds_accepted": 0, "angle_from_the_leaving_atom": 100}, {"atoms": "Si2–O3", "group": "OH", "length_ang": 1.618, "bond_order": 0.78, "charge": -0.92, "hydrogen_bonds_accepted": 0, "angle_from_the_leaving_atom": 101}, {"atoms": "Si2–Cl4", "group": "Cl", "length_ang": 2.081, "bond_order": 0.83, "charge": -0.37, "hydrogen_bonds_accepted": 0, "angle_from_the_leaving_atom": 98}, {"atoms": "Si2–F6", "group": "FH", "length_ang": 2.226, "bond_order": 0.18, "charge": -0.56, "hydrogen_bonds_accepted": 0, "angle_from_the_leaving_atom": 178}], "other_changing_bonds": [{"atoms": "F6–H16", "length_ang": 1.122, "bond_order": 0.42}, {"atoms": "O8–H16", "length_ang": 1.231, "bond_order": 0.4}]}, "the products' complex"], "barrier_at_25_C_kJ_per_mol": {"ωB97M-V": 50.3, "PBE0-D3(BJ)": 54.5, "r²SCAN-D4": 48.0, "LC-ωPBE-D3(BJ)": 54.7, "CCSD(T)": 58.9, "ωB97M-V in C-PCM": 53.4}}, "net_reaction": {"about": "That bond's reaction with the neutral reagent, between separate molecules in the continuum with no explicit water, each at 1 mol/L but for water, which is pure. Against eight measured equilibria, ωB97M-V's net reactions are 28 kJ/mol (109%) too favourable for the four in which HF replaces a borate's OH, and 6 (47%) off on average for the rest. Against the NBS tables (Wagman et al., J. Phys. Chem. Ref. Data 11, Suppl. 2, 1982), ωB97M-V in SMD hydrates a lone HF 14 kJ/mol (43%) too weakly, and a water 4 kJ/mol (16%) too strongly, which by itself makes the side with HF too high.", "smiles": "F + O[Si](O)(Cl)Cl >> Cl + O[Si](O)(F)Cl", "free_energy_at_25_C_kJ_per_mol": {"ωB97M-V": -44.6, "PBE0-D3(BJ)": -37.6, "r²SCAN-D4": -46.5, "LC-ωPBE-D3(BJ)": -41.6, "CCSD(T)": -45.1, "ωB97M-V in C-PCM": -48.2}, "energy_without_thermal_terms_by_ωB97M-V_kJ_per_mol": -39.8}, "other_saddles_or_held_points": {"about": "These are the structures' own B3LYP-D4 energies, with no thermal terms, above the reactants' complex. None is on the paths above.", "list": [{"between": ["intermediate 1", "an adduct"], "is_a_saddle": true, "energy_kJ_per_mol": 23.9, "changing_bonds_ang": ["O–H 1.15", "O–H 1.26"]}, {"between": ["the reactants' complex", "an adduct"], "is_a_saddle": true, "energy_kJ_per_mol": 65.7, "changing_bonds_ang": ["Si–F 2.09", "F–H 1.17", "O–H 1.17"]}]}, "starts_in_the_search": 9134, "series": ["Si–Cl, with OH or Cl on the centre, in which what changes is the number of Cl groups on the centre", "SiCl(OH)₂–Cl with each etchant"], "structures_ang": {"the separate cluster": ["O -0.003 -1.435 -0.585", "Si -0.034 0.026 0.104", "O 0.515 1.027 -1.039", "Cl 1.144 0.091 1.791", "Cl -1.937 0.537 0.700", "H -0.291 -2.225 -0.101", "H 0.605 1.978 -0.870"], "the reactants' complex": ["O 0.255 0.323 -2.321", "Si -1.231 0.299 -1.703", "O -1.336 0.634 -0.122", "Cl -2.296 1.740 -2.706", "Cl -2.124 -1.535 -2.054", "F 2.077 -1.043 -1.116", "O -0.871 -1.323 1.636", "O 1.698 -0.510 1.143", "O 0.858 2.023 1.081", "H 0.982 -0.217 -1.892", "H -1.238 -0.099 0.549", "H 1.909 -0.803 -0.023", "H -1.163 -2.209 1.362", "H -1.216 -1.202 2.535", "H 1.501 0.473 1.154", "H 0.836 -0.925 1.396", "H 1.329 2.599 0.458", "H 0.029 1.775 0.622"], "saddle 1": ["O -2.990 1.326 -0.959", "Si -2.030 0.106 -0.460", "O -0.815 -0.482 -1.395", "Cl -3.381 -1.493 -0.688", "Cl -1.671 0.026 1.583", "F -0.563 1.854 -0.408", "O 0.821 -2.453 -0.222", "O 2.160 -0.658 1.295", "O 1.461 1.732 0.830", "H -2.550 2.193 -0.943", "H -0.105 0.168 -1.542", "H 1.962 -0.887 2.217", "H 1.375 -2.897 -0.883", "H 0.212 -1.883 -0.738", "H 1.734 0.742 1.002", "H 1.682 -1.335 0.744", "H 0.528 1.789 0.251", "H 2.173 2.150 0.316"], "intermediate 1": ["O 0.076 -0.717 -1.872", "Si -0.203 0.900 -1.645", "O -1.198 1.494 -0.461", "Cl -2.278 0.535 -2.945", "Cl 0.448 2.224 -3.133", "F 1.149 1.084 -0.711", "O -0.533 1.076 2.146", "O 1.240 -0.690 2.205", "O 1.132 -2.165 0.184", "H -0.601 -1.172 -2.399", "H -2.142 1.493 -0.687", "H 2.105 -0.243 2.199", "H -1.328 0.794 2.627", "H -0.825 1.245 1.215", "H 1.183 -1.302 1.347", "H 0.488 0.051 2.172", "H 0.739 -1.681 -0.585", "H 0.549 -2.925 0.342"], "saddle 2": ["O -1.309 1.471 -0.450", "Si -1.973 0.213 0.381", "O -1.507 -1.355 0.176", "Cl -0.805 0.522 2.148", "Cl -3.329 -0.166 -1.738", "F -3.402 0.473 1.077", "O 1.379 2.001 -0.335", "O 2.589 -0.088 0.351", "O 1.121 -2.119 0.352", "H -1.667 1.572 -1.349", "H -1.911 -1.775 -0.604", "H 0.164 -1.871 0.327", "H 1.660 2.307 -1.212", "H 0.406 1.844 -0.405", "H 3.315 -0.251 -0.277", "H 1.957 -0.933 0.348", "H 2.070 0.774 0.033", "H 1.241 -2.621 1.174"], "the products' complex": ["O 2.213 0.976 -0.099", "Si 1.197 1.970 -0.855", "O 0.041 2.642 0.041", "Cl 0.386 1.052 -2.515", "Cl -1.487 0.825 1.950", "F 2.085 3.174 -1.423", "O -0.227 -2.182 -0.636", "O -2.314 -0.843 -0.541", "O 0.963 -0.962 1.283", "H 1.852 0.223 0.439", "H -0.495 2.084 0.671", "H 0.212 -0.461 1.694", "H 0.313 -1.796 0.146", "H -0.423 -3.115 -0.435", "H -2.413 -0.257 -1.309", "H -2.153 -0.245 0.234", "H 1.398 -1.452 2.000", "H -1.149 -1.633 -0.645"], "saddle 3": ["O -3.344 -0.232 0.106", "Si -1.778 -0.678 -0.032", "O -0.692 -0.009 0.964", "Cl -1.120 -1.177 -1.942", "Cl -1.893 -2.677 0.770", "F -1.748 1.383 -0.873", "O 2.221 0.344 -0.868", "O 0.426 2.223 -1.192", "O 1.666 -1.219 1.384", "H -3.940 -0.909 0.462", "H 2.104 -0.207 -0.060", "H 2.123 -1.032 2.220", "H 3.129 0.680 -0.824", "H 1.124 1.508 -1.029", "H 0.599 2.930 -0.549", "H -0.709 1.781 -1.009", "H 0.123 -0.525 1.197", "H 1.709 -2.183 1.277"]}, "run_times": ["search by a learned potential (OrbMol-v2) plus a model of solvation, 2 runs (11 to 18 atoms): 238 to 847 s each on 16 vCPUs (AMD EPYC, Intel Xeon).", "convergence of saddles, with the descents to their ends, by B3LYP-D4 in C-PCM water, in PySCF, 5 runs (18 atoms): 506 to 559 s each on 8 vCPUs (AMD EPYC).", "relaxation of the lowest candidates by B3LYP-D4 in C-PCM water, in PySCF, 3 runs (18 atoms): 275 to 384 s each on 8 vCPUs (AMD EPYC).", "vibrations by B3LYP-D4 in C-PCM water, in PySCF, 6 runs (18 atoms): 233 to 326 s each on 16 vCPUs (AMD EPYC, Intel Xeon).", "search by a learned potential (OrbMol-v2) plus a model of solvation, 4 runs (2 to 7 atoms): 9 to 127 s each on 4 vCPUs (AMD EPYC).", "relaxation of the lowest candidates by B3LYP-D4 in C-PCM water, in PySCF, 5 runs (2 to 11 atoms): 12 to 117 s each on 4 vCPUs (AMD EPYC).", "vibrations by B3LYP-D4 in C-PCM water, in PySCF, 5 runs (2 to 11 atoms): 7 to 113 s each on 4 vCPUs (AMD EPYC).", "def2-TZVPD single points in PySCF, in four functionals in SMD water, and in ωB97M-V also in C-PCM and a vacuum, 11 runs (2 to 18 atoms): 9 to 467 s each on 4 vCPUs (AMD EPYC, Intel Xeon)."]}